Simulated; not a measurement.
{"formula": "Fe3Al2Si", "space_group": "P6_3/mmc", "property": "magnetic moments under pressure", "method": {"name": "r²SCAN, from cells of slightly less and more volume with the shape and atoms relaxed, at 0 K", "program": "dft", "known_error": "In our tests of r²SCAN on three strongly magnetic metals, the net moment's fall with pressure was within 12% of the measured one in two of them, but three times too small in YFe₂, and in 29 crystals whose d ln m/d ln V was 1 or more, another meta-GGA found no magnetic order in half, and typically differed by a factor of two in the rest."}, "notes": ["The remaining notes are on the crystal's structure and ground state.", "r²SCAN can give a metal moments that are too large, or that the real one lacks, and can choose the wrong order."], "structure": {"cell": {"a": 4.834, "c": 7.405}, "sites": [["Fe", "6h", 0.1704, 0.3408, 0.25], ["Al", "4f", "1/3", "2/3", 0.5635], ["Si", "2a", 0, 0, 0]], "relaxed_in": "r²SCAN", "starting_structure": "a calculated one from the Alexandria database"}, "values": {"log_moment_slope_with_log_volume": 1.8, "hydrostatic_bulk_modulus_GPa": 135}, "ground_state": {"method": "r²SCAN", "program": "dft", "energy_above_hull_meV_per_atom": 0, "magnetic_order": "antiferromagnetic"}, "notes_on_the_results": {"notes": ["With 2% less and more volume (steps of 0.02 in ln V), and the shape and atoms relaxed, in the same magnetic order, the pressure changes by +2.67 and −2.74 GPa, which is a bulk modulus of 135 GPa. Each 1% of volume changes a by 0.36% and c by 0.29%.", "The integral of the spin density's size, which is 1.23 μB per atom, changes by −4.18% when squeezed and by +3.01% when stretched, so d ln m/d ln V is 1.80."]}, "run_times": {"this_property": ["r²SCAN relaxation in a fixed cell, 5 runs (12 atoms, 700 k-points, spin-polarised): from 18 s to 52 s (both of those: 3 steps) on 16 vCPUs, summing to 2.3 min."]}}